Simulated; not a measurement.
{"formula": "C9H13Cl2NO2", "space_group": "P2_1", "property": "relaxed structure and formation energy", "method": {"name": "r²SCAN+rVV10", "program": "dft", "known_error": "On molecular and organic crystals with hydrogen in our tests, none with a Hubbard U, it put 14 formation energies 0.1 eV per atom below their measured enthalpies, and made volumes 5% too small, on average. Its competing phases and elements may have used any of our builds. Put on one zero, their energies agreed within 0.13 meV per atom in nine of ten, but about one magnetic run in fifty ended in another state."}, "notes": ["The hull is built from a list of measured and predicted phases of these elements, in the same method. Most of those were relaxed by a learned potential and then loosely by DFT, which in a few left the potential's cell as it was.", "The formation energy leaves out zero-point energy, which matters with so much hydrogen.", "The cohesive energy is relative to free atoms, and not to free molecules.", "An organic compound can lie far above the hull and still keep, since its bonds change only over high barriers.", "The groups are judged by their atoms' distances, and leave out bonds to metals.", "A label such as C1 counts that element's sites, in the structure's order.", "The formation energy is relative to graphite, H₂ molecules, O₂ molecules, N₂ molecules and Cl₂ molecules.", "Our list of phases has no other structure of this formula, so none was compared.", "In a crystal of molecules, the gap in r²SCAN+rVV10 was typically 35 to 45% narrower than by G₀W₀ in our tests."], "values": {"formation_energy_eV_per_atom": -0.271, "energy_above_hull_meV_per_atom": 234, "cohesive_energy_eV_per_atom": 4.45, "band_gap_eV": 3.59, "gap_is_direct": true, "least_direct_gap_eV": 3.59, "density_g_per_cm3": 1.56, "volume_Å3_per_atom": 9.37, "magnetic_order": "none", "covalent_groups_of_non_metals_per_formula_unit": {"C9H13Cl2NO2": 1}, "dimensions_of_bonding": 0, "is_polar": true, "nearest_neighbours_Å": {"C–H": 1.09, "C–O": 1.21, "C–N": 1.34, "C–C": 1.49, "C–Cl": 1.78}, "neighbours": {"C1, C3 and C4": "2 H at 1.09 to 1.10 Å (107 to 108° apart) and 2 C at 1.52 to 1.53 Å (C–C–C 110 to 111°)", "C2 and C5": "2 H at 1.09 to 1.10 Å (108 to 109° apart), 1 N at 1.47 Å and 1 C at 1.52 to 1.53 Å (N–C–C 110 to 111°)", "C6": "2 C at 1.56 Å (117° apart) and 2 Cl at 1.78 and 1.79 Å", "C7": "1 O at 1.23 Å, 1 N at 1.34 Å (O–C–N 124°) and 1 C at 1.56 Å", "C8": "1 O at 1.21 Å and 2 C at 1.49 and 1.56 Å", "C9": "3 H (2 at 1.09 and 1 at 1.10 Å) and 1 C at 1.49 Å", "H1, H2, H3, H4, H5, H6, H7, H8, H9, H10, H11, H12 and H13": "1 C at 1.09 to 1.10 Å", "O1 and O2": "1 C at 1.21 to 1.23 Å", "N": "3 C (1 at 1.34 and 2 at 1.47 Å)", "Cl1 and Cl2": "1 C at 1.78 to 1.79 Å"}, "lowest_mixture_of_other_formulas": [{"formula": "C", "share_of_atoms": 0.296}, {"formula": "NH4Cl", "space_group": "P-43m", "share_of_atoms": 0.222, "formation_energy_eV_per_atom": -0.706, "structure_is_from": "the Materials Project"}, {"formula": "(H3O)Cl·2H2O", "space_group": "Cc", "share_of_atoms": 0.204, "formation_energy_eV_per_atom": -1.036, "structure_is_from": "the Materials Project"}, {"formula": "CH4", "space_group": "I-43m", "share_of_atoms": 0.185, "formation_energy_eV_per_atom": -0.258, "structure_is_from": "the Materials Project"}, {"formula": "(H3O)Cl", "space_group": "R3m", "share_of_atoms": 0.093, "formation_energy_eV_per_atom": -0.969, "structure_is_from": "the Materials Project"}], "energy_above_that_mixture_meV_per_atom": 234}, "structure": {"cell": {"a": 5.832, "b": 10.449, "c": 8.443, "beta": 100.44}, "sites": [["C", "2a", 0.0626, 0, 0.1933], ["C", "2a", 0.1076, 0.8377, 0.4777], ["C", "2a", 0.1205, 0.3981, 0.7947], ["C", "2a", 0.1324, 0.3711, 0.6188], ["C", "2a", 0.297, 0.9576, 0.2891], ["C", "2a", 0.3372, 0.0008, 0.7444], ["C", "2a", 0.3841, 0.0192, 0.5698], ["C", "2a", 0.3873, 0.8655, 0.8209], ["C", "2a", 0.3978, 0.3021, 0.2139], ["H", "2a", 0.0125, 0.0917, 0.2406], ["H", "2a", 0.0734, 0.3105, 0.8525], ["H", "2a", 0.0796, 0.0153, 0.0681], ["H", "2a", 0.0974, 0.8252, 0.604], ["H", "2a", 0.1721, 0.7482, 0.435], ["H", "2a", 0.1986, 0.4556, 0.5649], ["H", "2a", 0.2516, 0.292, 0.6083], ["H", "2a", 0.2912, 0.4278, 0.86], ["H", "2a", 0.26, 0.3704, 0.224], ["H", "2a", 0.3364, 0.2319, 0.1206], ["H", "2a", 0.3483, 0.8663, 0.2421], ["H", "2a", 0.4342, 0.0273, 0.2855], ["H", "2a", 0.4441, 0.2522, 0.3298], ["O", "2a", 0.2578, 0.8194, 0.9019], ["O", "2a", 0.4886, 0.6068, 0.458], ["N", "2a", 0.2777, 0.9371, 0.458], ["Cl", "2a", 0.0453, 0.0493, 0.7454], ["Cl", "2a", 0.4704, 0.6021, 0.1222]], "relaxed_in": "r²SCAN+rVV10", "before_relaxation": {"source": "a measured one from the Crystallography Open Database", "space_group": "P2_1", "cell": {"a": 5.955, "b": 10.551, "c": 8.575, "beta": 100.57}, "sites": [["C", "2a", 0.0664, 0, 0.1986], ["C", "2a", 0.1065, 0.8396, 0.4799], ["C", "2a", 0.1153, 0.4008, 0.7894], ["C", "2a", 0.1274, 0.3746, 0.6158], ["C", "2a", 0.2964, 0.958, 0.2945], ["C", "2a", 0.3382, 0.0014, 0.7445], ["C", "2a", 0.3817, 0.0192, 0.5718], ["C", "2a", 0.3892, 0.867, 0.819], ["C", "2a", 0.3979, 0.3054, 0.2144], ["H", "2a", 0.0216, 0.0821, 0.2397], ["H", "2a", 0.0787, 0.3214, 0.8409], ["H", "2a", 0.0797, 0.0117, 0.0861], ["H", "2a", 0.0963, 0.8311, 0.5934], ["H", "2a", 0.156, 0.7571, 0.4428], ["H", "2a", 0.1857, 0.4508, 0.5689], ["H", "2a", 0.2358, 0.3043, 0.6101], ["H", "2a", 0.2656, 0.4313, 0.8458], ["H", "2a", 0.2814, 0.3702, 0.2187], ["H", "2a", 0.3409, 0.2445, 0.13], ["H", "2a", 0.3454, 0.8782, 0.2499], ["H", "2a", 0.4133, 0.0235, 0.288], ["H", "2a", 0.4321, 0.261, 0.3164], ["O", "2a", 0.2635, 0.8206, 0.898], ["O", "2a", 0.4936, 0.6051, 0.4558], ["N", "2a", 0.2759, 0.9382, 0.4614], ["Cl", "2a", 0.0533, 0.0486, 0.7489], ["Cl", "2a", 0.4729, 0.6021, 0.126]]}}, "measured": ["Measured at 133 K: a = 5.955 Å, b = 10.551 Å, c = 8.575 Å and β = 100.57° (Schwierz et al., Acta Crystallographica E, 2015; COD 2240287). The relaxed volume is 4.5% smaller. In the measured cell, the relaxed fractional coordinates put every atom but H within 0.06 Å of its measured place, and every H within 0.18 Å. A measured place of H is often rough, above all where it was found with X-rays, which hardly see H and put it too near the atom that it is bonded to."], "notes_on_the_results": {"notes": ["DFT reaches this structure both by itself and after a learned potential has taken the relaxation's first steps. No distortion of lower symmetry was looked for, except any that an order of spins or orbitals brings, so the crystal may be unstable against one.", "The strongest bonds, judged by their lengths, form separate C₉H₁₃O₂NCl₂ groups, and the shortest contact between those is H–O at 2.33 Å. Between atoms other than H it is O–Cl at 3.05 Å.", "No moments survive from a start with parallel spins.", "The band gap is direct, at the zone-boundary point k = (0.5, 0, −0.5). The conduction bands are as low at the zone-boundary point k = (0.5, 0, 0), to within 0.01 eV. Here k is in the reciprocal axes of the conventional cell."]}, "run_times": {"relaxation_and_ground_state": ["The learned potential PET-MAD, first guess at the structure, which DFT may not use (54 atoms): 34 s on 4 vCPUs (AMD EPYC).", "r²SCAN+rVV10 single point, 2 runs (54 atoms, 20 k-points, spin-polarised): 17 s each on 16 vCPUs (AMD EPYC).", "r²SCAN+rVV10 relaxation, 3 runs (54 atoms): from 18 s (12 k-points, 9 steps) to 28 s (84 k-points, 2 steps) on 16 vCPUs (AMD EPYC), summing to 73 s.", "r²SCAN+rVV10 single point with band energies, 3 runs (54 atoms, 20 k-points): from 17 s (bands at 26 k-points) to 32 s (bands at 77 k-points) on 16 vCPUs (AMD EPYC), summing to 66 s.", "Together these used 48 vCPU-minutes."]}}